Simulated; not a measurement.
{"series": "Ti(CH3)Cl3* + AlH2* → Ti(CH3)Cl2* + AlH2Cl*, on the clean faces of conductors", "what_changes": "the face", "about": "These values are gathered from the members' own records, and the series may have further members that aren't given here. A pair of members is compared in the methods that have both. The methods disagree on it if two put it in opposite orders, each by more than any stated margin, and it's otherwise too close to tell if one is within that margin. Signs are counted likewise. A percentage is null where the mean size is within the margin. Agreement between methods doesn't show that they're right.", "quantities": [{"quantity": "the reaction's energy, in eV", "methods_and_checks": ["Plane-wave PAW DFT. rev-vdW-DF2 made the structures and vibrations, from starts that learned potentials proposed, and r²SCAN+rVV10, optB88-vdW and RPBE are single points on those structures. optB88-vdW is close kin to rev-vdW-DF2, so their agreement shows little, and RPBE has no dispersion, so it binds large fragments too weakly. A star marks what is adsorbed. Each fragment is alone in its cell on a clean face, where a film that grows is crowded and rough. Energies are electronic, with no zero-point energy unless they say so. Against 9 binding energies of H, O and small molecules on Ru, Rh and Ir, derived from measurements, the mean absolute error was 0.33 eV (29% of the mean size) in rev-vdW-DF2, 0.49 (43%) in r²SCAN+rVV10, 0.33 (29%) in optB88-vdW and 0.29 (25%) in RPBE. In rev-vdW-DF2, all of them were too strong. RPBE's error is mostly that of NH₃ and two alkanes, which it binds too weakly or not at all. In rev-vdW-DF2, 7 differences between them of over 0.2 eV (0.61 on average) were 25% off, and 100% had the right sign. So rev-vdW-DF2 missed our pass mark (0.2 eV and 25%, with differences under 50% off and 85% right in sign). Trends between faces are barely tested. No measured case had a halogen, a precursor or a large ligand, or was on Mo or a compound. In all 26 whole reactions that were checked against tabulated enthalpies (of metal halides, carbonyls and RuO₄), all four methods put the way from the gaseous precursor to the film too far uphill, by a mean 1.6 to 1.9 eV a molecule (47% to 57% of the mean size). Their spread doesn't show this error, and how it's shared among the steps is unknown."], "members": [{"member": "Al₃Ti(110)", "note": "Ti(CH3)Cl2* has a moment in r²SCAN+rVV10 that differs from rev-vdW-DF2's by over 2 μB, so that energy may include the slab's own magnetism.", "rev-vdW-DF2": 0.1, "r²SCAN+rVV10": -0.07, "optB88-vdW": 0.09, "RPBE": -0.11}, {"member": "γ-TiAl(110)", "note": "AlH2Cl* is 0.14 eV higher in rev-vdW-DF2 in the lowest pose found with no bond past the usual limit. Ti(CH3)Cl2* has a moment, but r²SCAN+rVV10 would make the whole slab a magnet. So that method ran without spin, and its energy includes rev-vdW-DF2's change with spin, of -0.01 eV. Ti(CH3)Cl2* has a moment in RPBE that differs from rev-vdW-DF2's by over 2 μB, so that energy may include the slab's own magnetism.", "rev-vdW-DF2": 0.0, "r²SCAN+rVV10": 0.03, "optB88-vdW": 0.03, "RPBE": -0.11}], "agreement": {"margin": 0.05, "all methods but RPBE": {"on_each_member's_sign": {"agree": 0, "disagree": 1, "too_close_to_tell": 1}, "on_each_pair's_order": {"agree": 0, "disagree": 1}}, "all methods": {"on_each_member's_sign": {"agree": 0, "disagree": 1, "too_close_to_tell": 1}, "on_each_pair's_order": {"agree": 0, "disagree": 1}}, "r²SCAN+rVV10 against rev-vdW-DF2": {"on_each_member's_sign": {"agree": 0, "disagree": 1, "too_close_to_tell": 1}, "on_each_pair's_order": {"agree": 0, "disagree": 1}, "mean_difference": -0.07, "mean_absolute_difference_as_percent_of_the_mean_size": null, "mean_absolute_difference_in_changes_between_members_as_percent_of_their_mean_size": 200.0}, "optB88-vdW against rev-vdW-DF2": {"on_each_member's_sign": {"agree": 1, "disagree": 0, "too_close_to_tell": 1}, "on_each_pair's_order": {"agree": 1, "disagree": 0}, "mean_difference": 0.01, "mean_absolute_difference_as_percent_of_the_mean_size": null, "mean_absolute_difference_in_changes_between_members_as_percent_of_their_mean_size": 40.0}, "RPBE against rev-vdW-DF2": {"on_each_member's_sign": {"agree": 0, "disagree": 1, "too_close_to_tell": 1}, "on_each_pair's_order": {"agree": 0, "disagree": 0, "too_close_to_tell": 1}, "mean_difference": -0.16, "mean_absolute_difference_as_percent_of_the_mean_size": null, "mean_absolute_difference_in_changes_between_members_as_percent_of_their_mean_size": 100.0}}}, {"quantity": "the barrier, as the rise from the reactants to the highest of them, the top and the products, in eV", "methods_and_checks": ["Plane-wave PAW DFT. rev-vdW-DF2 made the structures and vibrations, from starts that learned potentials proposed, and r²SCAN+rVV10, optB88-vdW and RPBE are single points on those structures. optB88-vdW is close kin to rev-vdW-DF2, so their agreement shows little, and RPBE has no dispersion, so it binds large fragments too weakly. A star marks what is adsorbed. Each fragment is alone in its cell on a clean face, where a film that grows is crowded and rough. Energies are electronic, with no zero-point energy unless they say so. Against 15 barriers of small molecules on Ru, Rh, Ir and NiAl, derived from measurements (three are those of functionals that match molecular beams, one of them RPBE), the mean absolute error was 0.41 eV (46% of the mean size) in rev-vdW-DF2, 0.50 (55%) in r²SCAN+rVV10, 0.35 (39%) in optB88-vdW and 0.16 (18%) in RPBE. On average rev-vdW-DF2 put the 7 from the gas 0.56 eV (77%) too low, the 5 splittings on the surface 0.29 eV (31%) too low and the 3 recombinations 0.28 eV (22%) too high. In rev-vdW-DF2, 29 differences between them of over 0.2 eV (0.87 on average) were 58% off, and 86% had the right sign. So rev-vdW-DF2 missed our pass mark (0.2 eV and 25%, with differences under 50% off and 85% right in sign). RPBE met it. Trends between faces are barely tested. No measured case had a halogen, a precursor or a large ligand, or was on Mo or a silicide. In all 26 whole reactions that were checked against tabulated enthalpies (of metal halides, carbonyls and RuO₄), all four methods put the way from the gaseous precursor to the film too far uphill, by a mean 1.6 to 1.9 eV a molecule (47% to 57% of the mean size). Their spread doesn't show this error, and how it's shared among the steps is unknown."], "members": [{"member": "Al₃Ti(110)", "note": "Ti(CH3)Cl2* has a moment in r²SCAN+rVV10 that differs from rev-vdW-DF2's by over 2 μB, so that energy may include the slab's own magnetism. The top has a moment in r²SCAN+rVV10 that differs from rev-vdW-DF2's by over 2 μB, so that energy may include the slab's own magnetism.", "rev-vdW-DF2": 0.36, "r²SCAN+rVV10": 0.29, "optB88-vdW": 0.36, "RPBE": 0.36}, {"member": "γ-TiAl(110)", "note": "AlH2Cl* is 0.14 eV higher in rev-vdW-DF2 in the lowest pose found with no bond past the usual limit. Ti(CH3)Cl2* has a moment, but r²SCAN+rVV10 would make the whole slab a magnet. So that method ran without spin, and its energy includes rev-vdW-DF2's change with spin, of -0.01 eV. Ti(CH3)Cl2* has a moment in RPBE that differs from rev-vdW-DF2's by over 2 μB, so that energy may include the slab's own magnetism.", "rev-vdW-DF2": 0.39, "r²SCAN+rVV10": 0.4, "optB88-vdW": 0.39, "RPBE": 0.4}], "agreement": {"margin": 0.05, "all methods but RPBE": {"on_each_member's_sign": {"agree": 2, "disagree": 0}, "on_each_pair's_order": {"agree": 0, "disagree": 0, "too_close_to_tell": 1}}, "all methods": {"on_each_member's_sign": {"agree": 2, "disagree": 0}, "on_each_pair's_order": {"agree": 0, "disagree": 0, "too_close_to_tell": 1}}, "r²SCAN+rVV10 against rev-vdW-DF2": {"on_each_member's_sign": {"agree": 2, "disagree": 0}, "on_each_pair's_order": {"agree": 0, "disagree": 0, "too_close_to_tell": 1}, "mean_difference": -0.03, "mean_absolute_difference_as_percent_of_the_mean_size": 10.7, "mean_absolute_difference_in_changes_between_members_as_percent_of_their_mean_size": null}, "optB88-vdW against rev-vdW-DF2": {"on_each_member's_sign": {"agree": 2, "disagree": 0}, "on_each_pair's_order": {"agree": 0, "disagree": 0, "too_close_to_tell": 1}, "mean_difference": 0.0, "mean_absolute_difference_as_percent_of_the_mean_size": 0.0, "mean_absolute_difference_in_changes_between_members_as_percent_of_their_mean_size": null}, "RPBE against rev-vdW-DF2": {"on_each_member's_sign": {"agree": 2, "disagree": 0}, "on_each_pair's_order": {"agree": 0, "disagree": 0, "too_close_to_tell": 1}, "mean_difference": 0.005, "mean_absolute_difference_as_percent_of_the_mean_size": 1.3, "mean_absolute_difference_in_changes_between_members_as_percent_of_their_mean_size": null}}}]}